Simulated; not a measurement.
{"formula": "SrAg2SnSe2S2", "space_group": "C2", "property": "Raman spectrum", "method": {"name": "harmonic modes at Γ, from force constants by displacements in r²SCAN+rVV10, and Born charges and Raman tensors by perturbation theory in r²SCAN, with Placzek's formula for a powder's areas at 532 nm and 300 K, off resonance", "program": "The DFT code, with our own scripts for the modes, their symmetries and their areas", "known_error": "In our tests on 40 insulators, half of 110 measured Raman lines were met within 1.4%, and nine in ten within 7%; the line of largest area was the one that is measured strongest in 8 of 10 crystals (whose spectra we took from memory), and no efficiency was set against a measured one."}, "notes": ["Strongest means of largest area. Widths aren't calculated, and a narrow line may stand taller.", "Only a few kinds of bond are examined in naming a mode's motion, so it may also stretch others.", "Stability away from Γ wasn't calculated.", "The values leave out spin–orbit coupling.", "The remaining notes are on the crystal's structure and ground state.", "r²SCAN+rVV10 puts Cu's and Ag's filled d levels too high, so such a compound's gap is typically 0.6 to 1.1 eV too narrow, and can close."], "caution": "Some of these results are doubtful; see the notes after them.", "values": {"lines_allowed_by_symmetry": 21, "strongest_line_cm-1": 217, "strongest_line_percent_of_area": 40, "strongest_line_efficiency_1e-9_per_cm_per_sr": 6800, "total_efficiency_1e-9_per_cm_per_sr": 17000, "lines": [{"frequency_cm-1": 43, "symmetry": "B", "area_percent_of_strongest": null, "kinetic_energy_and_motion": "Ag 62%, Se 19%"}, {"frequency_cm-1": 47, "symmetry": "B", "area_percent_of_strongest": null, "kinetic_energy_and_motion": "Ag 48%, Se 19%"}, {"frequency_cm-1": 47, "symmetry": "A", "area_percent_of_strongest": null, "kinetic_energy_and_motion": "Sr 41%, Ag 39%, Se 16%"}, {"frequency_cm-1": 57, "symmetry": "A", "area_percent_of_strongest": 12, "kinetic_energy_and_motion": "Ag 54%, Sr 20%"}, {"frequency_cm-1": 67, "symmetry": "B", "area_percent_of_strongest": 3, "kinetic_energy_and_motion": "Sr 70%, Sn 17%"}, {"frequency_cm-1": 70, "symmetry": "A", "area_percent_of_strongest": 9, "kinetic_energy_and_motion": "Ag 96%"}, {"frequency_cm-1": 83, "symmetry": "B", "area_percent_of_strongest": 8, "kinetic_energy_and_motion": "Ag 71%, Se 18%"}, {"frequency_cm-1": 98, "symmetry": "A", "area_percent_of_strongest": 6, "kinetic_energy_and_motion": "Se 41%, Sr 19%, Ag 16%"}, {"frequency_cm-1": 106, "symmetry": "B", "area_percent_of_strongest": 1, "kinetic_energy_and_motion": "Sn 36%, Sr 35%"}, {"frequency_cm-1": 111, "symmetry": "A", "area_percent_of_strongest": 8, "kinetic_energy_and_motion": "Se 58%, Sn 17%, Ag 17%"}, {"frequency_cm-1": 121, "symmetry": "B", "area_percent_of_strongest": 1, "kinetic_energy_and_motion": "Sr 37%, Se 36%, S 22%"}, {"frequency_cm-1": 126, "symmetry": "A", "area_percent_of_strongest": 1, "kinetic_energy_and_motion": "S 82%"}, {"frequency_cm-1": 144, "symmetry": "B", "area_percent_of_strongest": 3, "kinetic_energy_and_motion": "S 55%, Sn 18%, Se 18%"}, {"frequency_cm-1": 156, "symmetry": "A", "area_percent_of_strongest": 17, "kinetic_energy_and_motion": "Se 55%, Ag 26%, S 19%"}, {"frequency_cm-1": 169, "symmetry": "B", "area_percent_of_strongest": 7, "kinetic_energy_and_motion": "Se 66%, Ag 25%"}, {"frequency_cm-1": 217, "symmetry": "A", "area_percent_of_strongest": 100, "kinetic_energy_and_motion": "Se 68%, Sn 21%"}, {"frequency_cm-1": 238, "symmetry": "B", "area_percent_of_strongest": 4, "kinetic_energy_and_motion": "Se 49%, Sn 37%"}, {"frequency_cm-1": 246, "symmetry": "A", "area_percent_of_strongest": 10, "kinetic_energy_and_motion": "S 73%, Ag 18%; stretches Ag–S"}, {"frequency_cm-1": 258, "symmetry": "B", "area_percent_of_strongest": 4, "kinetic_energy_and_motion": "S 71%; stretches Ag–S"}, {"frequency_cm-1": 340, "symmetry": "A", "area_percent_of_strongest": 47, "kinetic_energy_and_motion": "S 87%; stretches Sn–S"}, {"frequency_cm-1": 348, "symmetry": "B", "area_percent_of_strongest": 10, "kinetic_energy_and_motion": "S 80%, Sn 19%; stretches Sn–S"}], "optical_modes_by_where_symmetry_allows_them": {"Raman and infrared": "10A + 11B"}, "mean_electronic_permittivity": 6.98}, "structure": {"cell": {"a": 10.641, "b": 7.027, "c": 7.218, "beta": 132.26}, "sites": [["Ag", "4c", 0.1878, 0, 0.6705], ["Sr", "2a", 0, -0.0101, 0], ["Sn", "2b", 0, 0.5036, 0.5], ["Se", "4c", 0.1782, 0.2902, 0.8809], ["S", "4c", 0.1791, 0.6978, 0.485]], "relaxed_in": "r²SCAN+rVV10", "starting_structure": "a calculated one from the Open Quantum Materials Database"}, "ground_state": {"method": "r²SCAN+rVV10", "program": "dft", "energy_above_hull_meV_per_atom": 25, "magnetic_order": "none"}, "notes_on_the_results": {"notes": ["Its lines under 50 cm⁻¹ aren't counted among the strongest, in the shares or in the efficiencies. They lie close to the laser's own line, and their areas go nearly as the inverse square of an unsure frequency. As calculated, and in percent of the strongest line above 50 cm⁻¹, those areas are 7 at 43, 1 at 47 and 3 at 47 cm⁻¹.", "In the vibration at 217 cm⁻¹, with the largest move of an atom taken as 0.1 Å, the first-order changes of length include −0.05 to +0.06 Å for Ag–S (2.48 to 2.71 Å long, and changing most at 2.71), −0.14 Å for Sn–Se (2.53 Å long), +0.02 to +0.03 Å for Ag–Se (2.59 to 2.91 Å long, and changing most at 2.91) and −0.01 to +0.05 Å for Sr–Se (3.24 to 3.31 Å long, and changing most at 3.31).", "With a least direct gap of only 0.81 eV in r²SCAN+rVV10, the Raman strengths are rough, and in our test a gap of 1.2 eV gave ZnO the wrong strongest line. They grow fast as a gap narrows, so any error in the gap shows in them, and a laser of 2.33 eV that is near the real gap, or above it, gives other strengths, by resonance.", "Polar modes are given at their transverse frequencies, with only the Raman area that is scattered within about 15 cm⁻¹ of those. Their longitudinal and oblique waves scatter at other frequencies, up to 363 cm⁻¹, and are left out of the lines, the total and the shares."]}, "run_times": {"this_property": ["r²SCAN+rVV10 finite-difference Γ-point phonons with their ground state (8 atoms, 108 k-points): 96 s on 16 vCPUs (AMD EPYC).", "r²SCAN DFPT permittivity and Born charges with their ground state (8 atoms, 108 k-points, further k-points of its own for the field's response): 50 s on 16 vCPUs (AMD EPYC).", "r²SCAN DFPT Raman tensors and χ⁽²⁾ with their ground state (8 atoms, 4×4×4 k-mesh, 448-point k-mesh for the density and further k-points of its own for the field's response): 11 min on 16 vCPUs (AMD EPYC).", "Together these used 3.7 vCPU-hours."]}}